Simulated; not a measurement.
{"formula": "Ta2RhPt", "space_group": "P4/mmm", "property": "plasma frequency and Fermi velocity", "method": {"name": "r²SCAN", "program": "The DFT code and BoltzTraP2 26.3.1", "known_error": "In our tests on 28 metals, its plasma frequencies missed the measured ones by 13% in the median and were mostly too high, most of all in the magnets Fe and FeSn, at 1.7 and 2.6 times the measured."}, "notes": ["BoltzTraP2 interpolated the bands from 294 irreducible k-points. The sums over the Fermi surface are at 300 K, without spin–orbit coupling. The plasma frequency is Drude's, unscreened. All electrons are taken to have one mean free path λ, which isn't calculated. Correlations that make electrons heavier are left out."], "structure": {"cell": {"a": 3.99, "c": 3.982}, "sites": [["Ta", "2e", 0, 0.5, 0.5], ["Rh", "1a", 0, 0, 0], ["Pt", "1c", 0.5, 0.5, 0]], "relaxed_in": "r²SCAN", "starting_structure": "a calculated one from the Alexandria database"}, "values": {"plasma_frequency_eV": 6.84, "rms_fermi_velocity_1e5_m_per_s": 6.77, "resistivity_times_mean_free_path_1e-16_ohm_m2": 7.57, "lowest_plasma_frequency_eV": 6.75, "highest_plasma_frequency_eV": 7.03, "resistivity_times_mean_free_path_along_best_axis_1e-16_ohm_m2": 7.55, "resistivity_times_mean_free_path_along_worst_axis_1e-16_ohm_m2": 7.58}, "ground_state": {"method": "r²SCAN", "program": "dft", "energy_above_hull_meV_per_atom": 0, "magnetic_order": "none"}, "notes_on_the_results": {"notes": ["The plasma frequency is 6.75 eV in the ab plane and 7.03 along c, with a root mean square of 6.84. On their own k-mesh, these sums have 0.62 states per eV and atom at the Fermi level.", "The resistivity times λ is 7.58 × 10⁻¹⁶ Ω m² in the ab plane and 7.55 along c, with a harmonic mean of 7.57."]}, "run_times": {"this_property": ["r²SCAN single point with band energies, 3 runs (4 atoms, 686 k-points): from 6 s (bands at 115 k-points) to 15 s (bands at 294 k-points) on 4 vCPUs (AMD EPYC), summing to 32 s.", "BoltzTraP2, band interpolation and Boltzmann transport, 2 runs (4 atoms, 5 bands): 9 s (115 irreducible k-points) and 10 s (294 irreducible k-points) on 4 vCPUs (AMD EPYC).", "Together these used 3.4 vCPU-minutes."]}}